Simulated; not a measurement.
{"formula": "Na3Pm3HfS8", "space_group": "R-3m", "property": "band gap", "method": {"name": "HSE06, without phonons or spin–orbit coupling, but for the values that name the coupling", "program": "our DFT code", "known_error": "In our tests on six semiconductors with 4f electrons in the core, HSE06's gap was narrower than the measured one, mostly an edge of absorption, by 0.35 eV on average and by up to 0.6."}, "notes": ["Real 4f levels can lie within the gap, and absorb light below it.", "The remaining notes are on the crystal's structure and ground state.", "Pm is calculated as trivalent, with its 4f electrons held in the core, so their moment and levels are left out. Its PAW file is pslibrary's, regenerated with an added f projector that was set by agreement with VASP.", "The ground state's values with spin–orbit coupling are our DFT code's without it, plus the changes that VASP finds in r²SCAN, since our DFT code can't add it with our PAW files that hold 4f electrons in the core."], "values": {"band_gap_eV": 2.73, "gap_type": "direct", "valence_top_at": "Γ", "conduction_bottom_at": "Γ", "least_direct_gap_eV": 2.73, "band_gap_with_spin_orbit_eV": 2.67, "least_direct_gap_with_spin_orbit_eV": 2.67}, "structure": {"cell": {"a": 8.002, "c": 19.767}, "sites": [["Na", "9d", 0.5, 0, 0.5], ["Pm", "9e", 0.5, 0, 0], ["Hf", "3a", 0, 0, 0], ["S", "6c", 0, 0, 0.254], ["S", "18h", 0.1534, 0.8466, 0.074]], "relaxed_in": "r²SCAN+rVV10", "starting_structure": "a calculated one from the Alexandria database"}, "ground_state": {"method": "r²SCAN+rVV10", "program": "our DFT code", "energy_above_hull_meV_per_atom": 29, "band_gap_eV": 2.16, "band_gap_with_spin_orbit_eV": 2.11, "magnetic_order_without_4f_moments": "none"}, "notes_on_the_results": {"notes": ["The gap with spin–orbit coupling is HSE06's, less the 0.06 eV that the coupling takes from the gap in VASP's r²SCAN on this structure. That is only an estimate. The least direct gap with it is estimated in the same way. The coupling can't be added in our DFT code, since our PAW files with 4f electrons in the core are only scalar-relativistic."]}, "run_times": {"this_property": ["Our DFT code, HSE06 single point with band energies (15 atoms, 3×3×3 k-mesh, bands at 4 k-points): 95 s on 16 vCPUs (Intel Xeon)."]}}